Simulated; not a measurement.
{"formula": "W2MoTe6", "space_group": "P3m1", "property": "Bader charges", "method": {"name": "r²SCAN+rVV10, with Bader's analysis of the density", "program": "our DFT code", "known_error": "In our tests on over 100 crystals, our DFT code's and VASP's mean charges of an element differed by 0.01 e in the median, and by about 0.3 e at most, in perchlorates, where our DFT code's match a calculation with all the electrons."}, "notes": ["A Bader charge is not an oxidation state: in a salt it's usually smaller, and in an alloy it also counts how the atoms share the space.", "Our own script averages the atoms' charges, and gives any maximum of the density on a bond between two like atoms of a non-metal or metalloid to those atoms.", "The values leave out spin–orbit coupling.", "The remaining notes are on the crystal's structure and ground state.", "Without spin–orbit coupling, a narrow gap in r²SCAN+rVV10 of a compound of Sb, Te, Hg or Tl can be too wide as well as too narrow.", "With spin–orbit coupling a gap in r²SCAN+rVV10 is usually too narrow, so it needn't be nearer the real one than the gap without."], "structure": {"cell": {"a": 3.538, "c": 22.046}, "sites": [["W", "1a", 0, 0, 0], ["W", "1b", "1/3", "2/3", 0.3224], ["Mo", "1a", 0, 0, 0.6445], ["Te", "1a", 0, 0, 0.2408], ["Te", "1a", 0, 0, 0.404], ["Te", "1b", "1/3", "2/3", 0.0816], ["Te", "1b", "1/3", "2/3", 0.563], ["Te", "1b", "1/3", "2/3", 0.7259], ["Te", "1b", "1/3", "2/3", 0.9184]], "relaxed_in": "r²SCAN+rVV10", "starting_structure": "a calculated one from the Alexandria database"}, "values": {"mean_charges_e": {"W": 0.73, "Mo": 0.68, "Te": -0.36}, "mean_basin_volumes_Å3": {"W": 16.8, "Mo": 16.1, "Te": 31.6}}, "ground_state": {"method": "r²SCAN+rVV10", "program": "our DFT code", "energy_above_hull_meV_per_atom": 32, "magnetic_order": "none"}, "run_times": {"this_property": ["Our DFT code, r²SCAN+rVV10 single point with Bader charges (9 atoms, 225 k-points): 40 s on 4 vCPUs (AMD EPYC)."]}}